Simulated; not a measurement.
{"step": "Ru(CO)4* → Ru(CO)3* + CO*", "covered_by": "N(CH3)2*, 3 in the cell, or 3.1 a nm²", "face": "CsCl-type RuSi(110)", "about": "Part of a network of reactions for the thermal atomic layer deposition of RuSi on itself. The slab was cut from the crystal at rev-vdW-DF2's lattice (a = 2.931 Å), and is 6.3 Å thick, with its lowest 50% of atoms held and Ru and Si outermost. In rev-vdW-DF2 it had the lowest surface energy of 8 endings of 5 low-index faces that aren't polar, each in its smallest cell, at chemical potentials midway between those of the film's equilibria with its two neighbouring solids. In rev-vdW-DF2's tests of this slab with Cl, CO and an adatom, a finer k-mesh than the energies' moved an energy of adsorption by up to 0.03 eV (1.5%), a wider cell (where the site was the same) by 0.02 eV (1.1%), and more held layers by 0.04 eV (2.2%), where the percentages are of those energies' mean size. The film is taken to be this form of the crystal, though it may grow in another, or be amorphous.", "method": "Plane-wave PAW DFT in our DFT code. rev-vdW-DF2 made the structures and vibrations, from starts that learned potentials proposed, and r²SCAN+rVV10, optB88-vdW and RPBE are single points on those structures. optB88-vdW is close kin to rev-vdW-DF2, so their agreement shows little. RPBE has no dispersion, so it binds large fragments too weakly, to the slab and to each other. A star marks what is adsorbed. Energies are electronic, with no zero-point energy unless they say so. PET-MAD ran with D3 dispersion. The slab is Ru32Si32, with its lowest 32 atoms held, in a cell of 0.97 nm² by 25 Å, with a dipole correction. Its k-mesh is 2×2 shifted for structures and 3×3 for energies, which are extrapolated from a Gaussian smearing of 0.2 eV. Each energy had a search for lower electronic states. rev-vdW-DF2's also tested for a magnet, and the other methods have spin only where it found one. In a bond or a structure the slab's atoms are marked (s) and the layer's (l), and z is from the slab's highest atom under the layer alone. Atoms count as bonded within 1.22 times the sum of their covalent radii plus 0.1 Å, and hollows of different stacking aren't told apart. Wavenumbers are with the slab held still, so by the reduced mass the stretch of a bond to one of its atoms is too low, by up to about half where that atom is much the lighter. The layer is held still too, so the stretch of a heavy atom's bond to one of its light atoms can be several times too low. The layer's copies are spectators, and whatever the equation names is added to them. Every structure has that same count, which stay whole on the slab but are arranged anew, and its energy is taken against the layer alone, as its own search arranged it, which needn't be the lowest way. What is added can squeeze the spectators into the rest of a small cell, which can cost more than on a wide face at this coverage. Only a metal atom that is added, bare or in a complex, may bond to spectators, and not if one of its ligands is their like. Any other bond to one counts as another species, and so as another step. Whether such a layer would form, or last at a process's temperature, isn't tested here. Each reactant and product is at its lowest found, in a cell of its own with the whole layer. But Ru(CO)4* was sought by landing the free molecule, so a lower form may lie behind a barrier. A path may pass through such a form, and the values still count from the given one.", "the_layer_alone_in_rev-vdW-DF2": {"copies_by_their_bonds": {"N to 1 Ru and 1 Si": 3}}, "search": "The learned potential PET-MAD began 18 scans and 40 guesses with the bonds half made, tried tops in 96 further arrangements of the spectators, and refined the lowest. DFT tried 2 of its lowest paths, and a lower one may exist. Moves between sites, of the spectators too, are taken to be faster than the step.", "known_errors": ["Against 15 barriers of small molecules on Ru, Rh, Ir and NiAl, derived from measurements (three are those of functionals that match molecular beams, one of them RPBE), the mean absolute error was 0.41 eV (46% of the mean size) in rev-vdW-DF2, 0.50 (55%) in r²SCAN+rVV10, 0.35 (39%) in optB88-vdW and 0.16 (18%) in RPBE. On average rev-vdW-DF2 put the 7 from the gas 0.56 eV (77%) too low, the 5 splittings on the surface 0.29 eV (31%) too low and the 3 recombinations 0.28 eV (22%) too high. In rev-vdW-DF2, 29 differences between them of over 0.2 eV (0.87 on average) were 58% off, and 86% had the right sign. So rev-vdW-DF2 missed our pass mark (0.2 eV and 25%, with differences under 50% off and 85% right in sign). RPBE met it. Trends between faces are barely tested. No measured case had a halogen, a precursor or a large ligand, or was on Mo or a silicide.", "In all 26 whole reactions that were checked against tabulated enthalpies (of metal halides, carbonyls and RuO₄), all four methods put the way from the gaseous precursor to the film too far uphill, by a mean 1.6 to 1.9 eV a molecule (47% to 57% of the mean size). Their spread doesn't show this error, and how it's shared among the steps is unknown.", "That check is of clean faces. Among spectators only two values were checked, water's binding among O on Ru and CO's barrier to burning among O on Rh (with 0.44 of a layer, against the measured 0.5), and the mean absolute error was 0.18 eV (20% of the mean size) in rev-vdW-DF2, 0.33 (37%) in r²SCAN+rVV10, 0.18 (21%) in optB88-vdW and 0.27 (30%) in RPBE. These are too few for a pass.", "A lower arrangement may exist. A fragment that is no step's reactant has seldom had such a start.", "Of 161 random states and tops on covered faces, a search twice as long from another seed found one lower by over 0.1 eV for 29 (18%), by 1.12 eV at most, and only a higher one for 25. It found one for 1 of the 2 that had none.", "In 14 random cases with no spin in the narrower cells, VASP's r²SCAN+rVV10 gave the saddles' heights over their two ends within 0.008 eV of this program's on average (1.0% of their mean size), and 0.04 eV at worst."], "outcome": "The top is a saddle that was converged on DFT's forces, with a negative curvature along its mode. DFT relaxations from its two sides gave the structures before and after it. Those could stop at 0.05 eV/Å, so either may be a shelf and no true minimum.", "top_above_the_reactants_eV": {"covered": {"rev-vdW-DF2": 0.89, "r²SCAN+rVV10": 0.91, "optB88-vdW": 0.86, "RPBE": 0.87, "range": "0.05 eV, 6% of their mean size (0.05 eV without RPBE)"}}, "top_above_the_free_molecule_eV": {"covered": {"rev-vdW-DF2": -2.52, "r²SCAN+rVV10": -2.9, "optB88-vdW": -2.63, "RPBE": -0.35, "range": "2.55 eV, 121% of their mean size (0.38 eV without RPBE)", "signs": "agree"}, "clean": {"rev-vdW-DF2": -3.02, "r²SCAN+rVV10": -3.31, "optB88-vdW": -2.94, "RPBE": -1.55}}, "rise_of_the_top_from_the_clean_face_eV": {"rev-vdW-DF2": 0.5, "r²SCAN+rVV10": 0.42, "optB88-vdW": 0.31, "RPBE": 1.2, "range": "0.89 eV, 147% of their mean size (0.19 eV without RPBE)", "signs": "agree"}, "entrance": "PET-MAD pressed the molecule through the layer onto the slab and lifted it off in several ways, and DFT relaxed only the highest point of the lowest one or two, with the height of its centre held and springs that keep its bonds from stretching far, which can raise it. A point whose layer then moved by over 0.8 Å is passed over, so the easiest way in may be lower. It lay 4.5 Å from the slab, and at -0.43 eV against the free molecule in rev-vdW-DF2. So no clear barrier over the gas was seen, but the potential may hide one further in. The layer moved by up to 0.3 Å in that relaxation, so a point further in may lie higher.", "rates": {"about": "By transition-state theory, at kT/h over the highest in free energy of the top and the two sides, with no tunnelling, diffusion or count of equivalent paths. Where two fragments meet, a constant is per site, and is to be multiplied by both coverages. The adsorbate's atoms vibrate harmonically on a rigid slab, with imaginary modes and those under 50 cm⁻¹ raised to that, which understates the entropy of what is loosely bound. They leave out the layer's own vibrations and the entropy of its arrangements. The products apart have no energy here, so no rise to them is counted.", "°C": [200, 300, 400], "forward": {"rev-vdW-DF2_zero_point_change_to_the_top_eV": 0.02, "rev-vdW-DF2_prefactor_over_the_top_at_300_°C_per_s": "2.3e+12", "log10_rate_constant_per_s": {"rev-vdW-DF2": [2.7, 4.4, 5.6], "r²SCAN+rVV10": [2.5, 4.2, 5.4], "optB88-vdW": [3.1, 4.7, 5.8], "RPBE": [3.0, 4.6, 5.7], "range": [0.6, 0.5, 0.4], "range_without_RPBE": [0.6, 0.5, 0.4]}}, "from_the_gas": {"about": "Of an ideal gas that is trapped at every collision, and then either leaves or takes this step, on 15 sites a nm². It assumes a free way to where the path begins, which may be a ready hole in the layer, so the real chance may be orders of magnitude lower.", "collisions_per_site_and_s_at_10_Pa": [5500.0, 5000.0, 4600.0], "log10_chance_per_collision_if_the_way_in_is_free": {"rev-vdW-DF2": [0.0, 0.0, 0.0], "r²SCAN+rVV10": [0.0, 0.0, 0.0], "optB88-vdW": [0.0, 0.0, 0.0], "RPBE": [-4.2, -4.7, -5.1], "range": [4.2, 4.7, 5.1], "range_without_RPBE": [0.0, 0.0, 0.0]}}}, "in_rev-vdW-DF2": {"apart": {"Ru(CO)4*": "Ru to 2 Ru and 2 Si; C to 1 Ru (×2)"}, "along_the_path": {"before": {"eV_against_the_top_on_the_structures_mesh": -0.83, "parting_Ru1–C6_Å": 2.17, "bonded": "Ru to 2 Ru and 2 Si; C to 1 Ru (×2)"}, "top": {"eV_against_the_top_on_the_structures_mesh": 0.0, "parting_Ru1–C6_Å": 3.48, "bonded": "Ru to 2 Ru and 1 Si; C to 1 Ru (×2)"}, "after": {"eV_against_the_top_on_the_structures_mesh": -0.38, "parting_Ru1–C6_Å": 3.91, "bonded": "Ru to 2 Ru and 2 Si; C to 1 Ru (×2); Ru to a spectator's N"}}, "at_the_top": {"bonds_to_the_slab_Å": {"Ru1–Si(s)": [2.51], "Ru1–Ru(s)": [2.78, 3.06], "C4–Ru(s)": [2.09], "C6–Ru(s)": [1.87]}, "own_bonds_Å": {"Ru1–C2": 1.9, "C2–O3": 1.16, "Ru1–C4": 1.95, "C4–O5": 1.2, "C6–O7": 1.17, "Ru1–C8": 1.87, "C8–O9": 1.16}, "bader_charge_e": -0.74, "bader_charges_e": {"Ru1": 0.46, "C2": 0.89, "O3": -1.12, "C4": 0.69, "O5": -1.14, "C6": 0.84, "O7": -1.14, "C8": 0.91, "O9": -1.13}, "work_function_eV": {"the_layer_alone": 3.39, "with_it": 4.53}, "wavenumbers_cm-1": "28i 57 76 84 103 113 123 146 153 185 242 380 389 417 428 436 447 463 469 480 523 549 590 1697 1892 1913 1968", "to_the_nearest_spectators_Å": ["O5–H(l) 2.20", "O5–H(l) 2.39", "Ru1–N(l) 3.35"], "structure_Å": "Ru1 0.00 0.00 1.84; C2 0.82 0.56 3.46; O3 1.32 0.71 4.49; C4 0.81 -1.76 1.69; O5 1.34 -2.46 2.50; C6 -3.29 1.10 1.60; O7 -3.35 1.37 2.74; C8 -1.36 -0.83 2.81; O9 -2.14 -1.46 3.40; Si(s) -0.59 0.86 -0.44; Ru(s) 0.31 -1.70 -0.34; Ru(s) 1.92 0.70 -0.43; Ru(s) -3.21 0.86 -0.25; H(l) 0.80 -4.49 1.84; H(l) 3.60 -2.81 3.18; N(l) 0.73 3.25 2.15"}}, "notes": ["The clean face's top is no saddle."], "doubts": ["Some of these results are doubtful; see the notes after them."], "notes_on_the_results": {"doubts": ["Ru(CO)4*, with the layer, moves an atom of the slab by about 0.78 Å, so it doesn't simply lie on the face as that was cut.", "The top, with the layer, moves an atom of the slab by about 0.9 Å, so it doesn't simply lie on the face as that was cut."]}, "run_times": ["a search for a fragment's layers with the learned potential PET-MAD (136 atoms): 4,438 s on 16 vCPUs (AMD EPYC).", "anneals by molecular dynamics, and relaxations with a learned potential, and not DFT (91 atoms): 113 s on one shared H100.", "relaxations with a learned potential, and not DFT (91 atoms): 1 s on one shared H100.", "rev-vdW-DF2 relaxation of a slab in our DFT code, 5 runs (91 atoms): 64 to 139 s each on 16 vCPUs (AMD EPYC, Intel Xeon).", "rev-vdW-DF2 single point on a slab in our DFT code, with a search for lower electronic states, 3 runs (91 to 100 atoms): 26 to 354 s each on 16 vCPUs (AMD EPYC, Intel Xeon).", "a search for a fragment's poses with the learned potential PET-MAD (73 atoms): 1,102 s on 16 vCPUs (AMD EPYC).", "a search for a step's saddles with the learned potential PET-MAD, 2 runs (73 to 100 atoms): 1,013 to 1,669 s each on 16 vCPUs (AMD EPYC, Intel Xeon).", "a search for a fragment's poses among spectators with the learned potential PET-MAD (100 atoms): 1,432 s on 16 vCPUs (Intel Xeon).", "rev-vdW-DF2 search for a saddle and its ends in our DFT code, with the learned potential PET-MAD choosing the steps (100 atoms): 2,375 s on 16 vCPUs (Intel Xeon).", "r²SCAN+rVV10 single point on a slab in our DFT code, with a search for lower electronic states, 2 runs (91 to 100 atoms): 83 to 255 s each on 16 vCPUs (AMD EPYC, Intel Xeon).", "optB88-vdW single point on a slab in our DFT code, with a search for lower electronic states, 2 runs (91 to 100 atoms): 48 to 68 s each on 16 vCPUs (AMD EPYC, Intel Xeon).", "RPBE single point on a slab in our DFT code, with a search for lower electronic states, 2 runs (91 to 100 atoms): 36 to 68 s each on 16 vCPUs (AMD EPYC, Intel Xeon).", "rev-vdW-DF2 force constants of an adsorbate by finite differences in our DFT code, 2 runs (100 atoms): 380 to 568 s each on 16 vCPUs (Intel Xeon)."]}